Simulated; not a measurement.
{"formula": "C15H14N2O3", "space_group": "C2/c", "property": "orbital make-up of the electronic states", "method": {"name": "r²SCAN+rVV10, with Löwdin's projections of the states", "program": "our DFT code", "known_error": "In our tests on 61 crystals, our DFT code and VASP agreed within 0.05 eV on a centre and 1 point on a share nine times in ten, but another choice of orbitals often changes a share by 10 to 60% of itself, and typically moves a centre by 0.1 eV, or by 0.3 for an early metal's d and 0.7 for a metal's p."}, "notes": ["Our DFT code projects the states on free atoms' orbitals, made orthogonal by Löwdin's method, and our own script averages over energy, so counts and shares are approximate.", "A shell's centre is the mean energy of the middle 80% of its filled states, over all its element's atoms, and its marks are the means around their 10% and 90% points. Its count includes its share of the bonds, so a formally empty shell has one too.", "Energies are from the valence-band top, and states are counted down to −12 eV. A shell may have gaps between its marks, so its centre is a mean and needn't be a level. Weight in a distant band can pull a mark far out, and the centre too.", "The shares of the highest filled and the lowest empty state are means over any states that are degenerate with them. Those within 0.3 eV can differ, since a flatter band nearby can outweigh that state.", "The rest of the states lies in shells that aren't named, such as most elements' outer s, or in no orbital, as between the atoms.", "The remaining notes are on the crystal's structure and ground state.", "In a crystal of molecules, the gap in r²SCAN+rVV10 was typically 35 to 45% narrower than by G₀W₀ in our tests."], "caution": "Some of these results are doubtful; see the notes after them.", "values": {"filled_shells": {"C 2p": {"electrons_per_atom": 2.7, "centre_eV": -4.68, "lower_mark_eV": -8.9, "upper_mark_eV": -0.9}, "H 1s": {"electrons_per_atom": 0.7, "centre_eV": -5.0, "lower_mark_eV": -8.8, "upper_mark_eV": -2.9}, "O 2p": {"electrons_per_atom": 4.6, "centre_eV": -3.57, "lower_mark_eV": -6.8, "upper_mark_eV": -0.8}, "N 2p": {"electrons_per_atom": 3.2, "centre_eV": -5.91, "lower_mark_eV": -10.6, "upper_mark_eV": -1.1}}, "shares_within_0.3_eV_of_the_valence_band_top_percent": {"C 2p": 68, "O 2p": 17, "N 2p": 14, "the rest": 1}, "shares_within_0.3_eV_of_the_conduction_band_bottom_percent": {"C 2p": 68, "O 2p": 26, "H 1s": 1, "N 2p": 1, "the rest": 5}, "shares_of_the_highest_filled_state_percent": {"C 2p": 69, "N 2p": 16, "O 2p": 14, "the rest": 1}, "shares_of_the_lowest_empty_state_percent": {"C 2p": 67, "O 2p": 27, "H 1s": 1, "the rest": 5}}, "structure": {"cell": {"a": 15.918, "b": 8.754, "c": 9.348, "beta": 102.86}, "sites": [["C", "4e", 0, 0.1263, 0.25], ["C", "8f", 0.0288, 0.3944, 0.7039], ["C", "8f", 0.0305, 0.1232, 0.7064], ["C", "8f", 0.0599, 0.2582, 0.6579], ["C", "8f", 0.1145, 0.0801, 0.1118], ["C", "8f", 0.1581, 0.229, 0.1543], ["C", "8f", 0.1721, 0.3165, 0.045], ["C", "8f", 0.1913, 0.2664, 0.3134], ["H", "8f", 0.0501, 0.5023, 0.6679], ["H", "8f", 0.105, 0.2572, 0.587], ["H", "8f", 0.1394, 0.2987, 0.3662], ["H", "8f", 0.1482, 0.2846, 0.9316], ["H", "8f", 0.2075, 0.4229, 0.0669], ["H", "8f", 0.224, 0.1685, 0.3738], ["H", "8f", 0.2368, 0.3611, 0.3242], ["O", "4e", 0, 0.2641, 0.25], ["O", "8f", 0.1337, -0.0039, 0.0203], ["N", "8f", 0.0521, 0.03, 0.187]], "relaxed_in": "r²SCAN+rVV10", "starting_structure": "a measured one from the Crystallography Open Database"}, "ground_state": {"method": "r²SCAN+rVV10", "program": "our DFT code", "energy_above_hull_meV_per_atom": 224, "magnetic_order": "none"}, "notes_on_the_results": {"notes": ["What a shell has below the lowest energy that is counted, as in the 2s bands of N, O and F, is left out, so its count can be short. That limit may run through a band here, so the marks and centres of N 2p may depend on it.", "The remaining notes are on the crystal's structure and ground state.", "Its volume ends 8% smaller than in the measured structure from which it began. The calculation leaves out thermal and zero-point expansion."]}, "run_times": {"this_property": ["Our DFT code, r²SCAN+rVV10 single point with density of states (68 atoms, 48 k-points, 384-point k-mesh for the density of states): 85 s on 16 vCPUs (AMD EPYC)."]}}